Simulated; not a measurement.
{"series": "Permittivity and gap: perovskite SrTiO₃ with 1 Sc for Ti in 4 formula units, made neutral, in the lowest arrangement found, stress-free", "what_changes": "what makes it neutral", "about": "These values are gathered from the members' own records, and the series may have further members that aren't given here. A pair of members is compared in the methods that have both. The methods disagree on it if two put it in opposite orders, each by more than any stated margin, and it's otherwise too close to tell if one is within that margin. Signs are counted likewise. A percentage is null where the mean size is within the margin. Agreement between methods doesn't show that they're right.", "quantities": [{"quantity": "1000 over the mean static permittivity", "methods_and_checks": ["DFT in VASP at 0 K, in small ordered cells, from structures that the learned potential PET-MAD proposed. Each functional has its own relaxations. A ferroelectric cell's permittivity is that of one frozen domain. So a dopant or strain that makes it more polar can lower it here, and yet raise it at room temperature, by bringing the Curie point nearer. No such permittivity has a check against measurements. Of the checks against measurements that bear on such cells, r²SCAN+rVV10 passed 2 and missed 3, as the members' records say. It missed the check of changes with doping and alloying. A doped cell is one arrangement in one shape of cell, either of which can decide the sign of a change. Undoped SrTiO₃ is slightly ferroelectric here in r²SCAN+rVV10 and PBEsol, but not in the LDA, so a change that undoes this can raise its permittivity. The real crystal isn't polar even when cold, because of its ions' quantum motion, which is left out here."], "members": [{"member": "1 F for O", "note": "By formal charges, its ions' shifts give a polarisation in µC/cm² of 4.6 in r²SCAN+rVV10, 5.5 in PBEsol and 1.1 in the LDA. Its own record lists a doubt.", "r²SCAN+rVV10": 9.7, "PBEsol": 10.2, "LDA": 2.9}, {"member": "1 Nb for Ti", "note": "As the cell repeats, its added Sc and Nb atoms form endless sheets of sites under 4 Å apart. By formal charges, its ions' shifts give a polarisation in µC/cm² of 7.6 in r²SCAN+rVV10, 9.9 in PBEsol and 3.6 in the LDA. Its own record lists a doubt.", "PBEsol": 9.4, "LDA": 3.4}, {"member": "1 Ta for Ti", "note": "As the cell repeats, its added Sc and Ta atoms form endless sheets of sites under 4 Å apart. Its own record lists a doubt.", "r²SCAN+rVV10": 11.3, "PBEsol": 13.0}, {"member": "1 interstitial H", "note": "By formal charges, its ions' shifts give a polarisation in µC/cm² of 12.1 in r²SCAN+rVV10, 12.7 in PBEsol and 11.1 in the LDA. Its own record lists a doubt.", "r²SCAN+rVV10": 8.8, "PBEsol": 6.7, "LDA": 14.0}]}, {"quantity": "the permittivity between fields of ±1 MV/cm along the most polarisable axis", "methods_and_checks": ["DFT in VASP at 0 K, in small ordered cells, from structures that the learned potential PET-MAD proposed. Each functional has its own relaxations. Of the checks against measurements that bear on such cells, r²SCAN+rVV10 passed none and missed 1, as the members' records say. A doped cell is one arrangement in one shape of cell, either of which can decide the sign of a change."], "members": [{"member": "1 F for O", "note": "Its own record lists a doubt.", "r²SCAN+rVV10": 101.0, "PBEsol": 109.0, "LDA": 92.6}, {"member": "1 Nb for Ti", "note": "As the cell repeats, its added Sc and Nb atoms form endless sheets of sites under 4 Å apart. Its own record lists a doubt.", "r²SCAN+rVV10": 115.0, "PBEsol": 117.0, "LDA": 98.7}, {"member": "1 Ta for Ti", "note": "As the cell repeats, its added Sc and Ta atoms form endless sheets of sites under 4 Å apart. The field switches it in every functional. Its own record lists a doubt.", "r²SCAN+rVV10": 161.0, "PBEsol": 180.0}, {"member": "1 interstitial H", "note": "Its own record lists a doubt.", "r²SCAN+rVV10": 108.0, "PBEsol": 117.0, "LDA": 90.2}]}, {"quantity": "the gap, in eV", "methods_and_checks": ["DFT in VASP at 0 K, in small ordered cells, from structures that the learned potential PET-MAD proposed. Each functional has its own relaxations, but for the hybrids and any G₀W₀, which are on the r²SCAN+rVV10 structures. Of the checks against measurements that bear on such cells, HSE06 passed 1 and missed none, as the members' records say. A doped cell is one arrangement in one shape of cell, either of which can decide the sign of a change."], "members": [{"member": "1 F for O", "note": "Its own record lists a doubt.", "r²SCAN+rVV10": 2.36, "PBEsol": 2.05, "LDA": 1.94, "HSE06": 3.49, "dielectric-dependent hybrid": 3.66}, {"member": "1 Nb for Ti", "note": "As the cell repeats, its added Sc and Nb atoms form endless sheets of sites under 4 Å apart. Its own record lists a doubt.", "r²SCAN+rVV10": 2.65, "PBEsol": 2.35, "LDA": 2.11, "HSE06": 3.78, "dielectric-dependent hybrid": 3.89}, {"member": "1 Ta for Ti", "note": "As the cell repeats, its added Sc and Ta atoms form endless sheets of sites under 4 Å apart. Its own record lists a doubt.", "r²SCAN+rVV10": 2.66, "PBEsol": 2.37, "LDA": 2.14, "HSE06": 3.8, "dielectric-dependent hybrid": 3.96}, {"member": "1 interstitial H", "note": "Its own record lists a doubt.", "r²SCAN+rVV10": 2.34, "PBEsol": 1.96, "LDA": 1.93, "HSE06": 3.46, "dielectric-dependent hybrid": 3.63}], "agreement": {"margin": 0.02, "all methods": {"on_each_member's_sign": {"agree": 4, "disagree": 0}, "on_each_pair's_order": {"agree": 4, "disagree": 0, "too_close_to_tell": 2}}, "PBEsol against r²SCAN+rVV10": {"on_each_member's_sign": {"agree": 4, "disagree": 0}, "on_each_pair's_order": {"agree": 4, "disagree": 0, "too_close_to_tell": 2}, "mean_difference": -0.32, "mean_absolute_difference_as_percent_of_the_mean_size": 12.8, "mean_absolute_difference_in_changes_between_members_as_percent_of_their_mean_size": 22.4}, "LDA against r²SCAN+rVV10": {"on_each_member's_sign": {"agree": 4, "disagree": 0}, "on_each_pair's_order": {"agree": 4, "disagree": 0, "too_close_to_tell": 2}, "mean_difference": -0.472, "mean_absolute_difference_as_percent_of_the_mean_size": 18.9, "mean_absolute_difference_in_changes_between_members_as_percent_of_their_mean_size": 39.2}, "HSE06 against r²SCAN+rVV10": {"on_each_member's_sign": {"agree": 4, "disagree": 0}, "on_each_pair's_order": {"agree": 4, "disagree": 0, "too_close_to_tell": 2}, "mean_difference": 1.13, "mean_absolute_difference_as_percent_of_the_mean_size": 45.2, "mean_absolute_difference_in_changes_between_members_as_percent_of_their_mean_size": 4.8}, "dielectric-dependent hybrid against r²SCAN+rVV10": {"on_each_member's_sign": {"agree": 4, "disagree": 0}, "on_each_pair's_order": {"agree": 4, "disagree": 0, "too_close_to_tell": 2}, "mean_difference": 1.28, "mean_absolute_difference_as_percent_of_the_mean_size": 51.2, "mean_absolute_difference_in_changes_between_members_as_percent_of_their_mean_size": 15.2}}}]}